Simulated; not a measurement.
{"step": "Ru(acac)3* → Ru(CH3C(O)CHC(CH2)O)(acac)2* + H*", "covered_by": "CH3*, 8 in the cell, or 5.0 a nm²", "abbreviations": {"acac": "acetylacetonate, C5H7O2"}, "face": "Ru(0001)", "about": "Part of a network of reactions for the thermal atomic layer deposition of Ru on itself. The slab was cut from the crystal at rev-vdW-DF2's lattice (a = 2.711, c = 4.276 Å), and is 6.4 Å thick, with its lowest 50% of atoms held. In rev-vdW-DF2's tests of this slab with Cl, CO and an adatom, a finer k-mesh than the energies' moved an energy of adsorption by up to 0.01 eV (0.5%), a wider cell (where the site was the same) by 0.01 eV (0.6%), and more held layers by 0.07 eV (3.3%), where the percentages are of those energies' mean size.", "method": "Plane-wave PAW DFT in our DFT code. rev-vdW-DF2 made the structures and vibrations, from starts that learned potentials proposed, and r²SCAN+rVV10, optB88-vdW and RPBE are single points on those structures. optB88-vdW is close kin to rev-vdW-DF2, so their agreement shows little. RPBE has no dispersion, so it binds large fragments too weakly, to the slab and to each other. A star marks what is adsorbed. Energies are electronic, with no zero-point energy unless they say so. PET-MAD ran with D3 dispersion. The slab is Ru100, with its lowest 50 atoms held, in a cell of 1.59 nm² by 27.5 Å, with a dipole correction. Its k-mesh is 2×2 shifted for structures and 3×3 shifted for energies, which are extrapolated from a Gaussian smearing of 0.2 eV. Each energy had a search for lower electronic states. rev-vdW-DF2's also tested for a magnet, and the other methods have spin only where it found one. In a bond or a structure the slab's atoms are marked (s) and the layer's (l), and z is from the slab's highest atom under the layer alone. Atoms count as bonded within 1.22 times the sum of their covalent radii plus 0.1 Å, and hollows of different stacking aren't told apart. Wavenumbers are with the slab held still, so by the reduced mass the stretch of a bond to one of its atoms is too low, by up to about half where that atom is much the lighter. The layer is held still too, so the stretch of a heavy atom's bond to one of its light atoms can be several times too low. The layer's copies are spectators, and whatever the equation names is added to them. Every structure has that same count, which stay whole on the slab but are arranged anew, and its energy is taken against the layer alone, as its own search arranged it, which needn't be the lowest way. What is added can squeeze the spectators into the rest of a small cell, which can cost more than on a wide face at this coverage. Only a metal atom that is added, bare or in a complex, may bond to spectators, and not if one of its ligands is their like. Any other bond to one counts as another species, and so as another step. Whether such a layer would form, or last at a process's temperature, isn't tested here. Each reactant and product is at its lowest found, in a cell of its own with the whole layer. But Ru(acac)3* was sought by landing the free molecule, so a lower form may lie behind a barrier. A path may pass through such a form, and the values still count from the given one.", "the_layer_alone_in_rev-vdW-DF2": {"copies_by_their_bonds": {"C to 3 Ru": 8}}, "search": "The learned potential PET-MAD began 18 scans and 40 guesses with the bonds half made, tried tops in 64 further arrangements of the spectators, and refined the lowest. DFT tried 3 of its lowest paths, and a lower one may exist. Moves between sites, of the spectators too, are taken to be faster than the step.", "known_errors": ["Against 15 barriers of small molecules on Ru, Rh, Ir and NiAl, derived from measurements (three are those of functionals that match molecular beams, one of them RPBE), the mean absolute error was 0.41 eV (46% of the mean size) in rev-vdW-DF2, 0.50 (55%) in r²SCAN+rVV10, 0.35 (39%) in optB88-vdW and 0.16 (18%) in RPBE. On average rev-vdW-DF2 put the 7 from the gas 0.56 eV (77%) too low, the 5 splittings on the surface 0.29 eV (31%) too low and the 3 recombinations 0.28 eV (22%) too high. In rev-vdW-DF2, 29 differences between them of over 0.2 eV (0.87 on average) were 58% off, and 86% had the right sign. So rev-vdW-DF2 missed our pass mark (0.2 eV and 25%, with differences under 50% off and 85% right in sign). RPBE met it. Trends between faces are barely tested. No measured case had a halogen, a precursor or a large ligand, or was on Mo or a silicide.", "In all 26 whole reactions that were checked against tabulated enthalpies (of metal halides, carbonyls and RuO₄), all four methods put the way from the gaseous precursor to the film too far uphill, by a mean 1.6 to 1.9 eV a molecule (47% to 57% of the mean size). Their spread doesn't show this error, and how it's shared among the steps is unknown.", "That check is of clean faces. Among spectators only two values were checked, water's binding among O on Ru and CO's barrier to burning among O on Rh (with 0.44 of a layer, against the measured 0.5), and the mean absolute error was 0.18 eV (20% of the mean size) in rev-vdW-DF2, 0.33 (37%) in r²SCAN+rVV10, 0.18 (21%) in optB88-vdW and 0.27 (30%) in RPBE. These are too few for a pass.", "A lower arrangement may exist. A fragment that is no step's reactant has seldom had such a start.", "Of 161 random states and tops on covered faces, a search twice as long from another seed found one lower by over 0.1 eV for 29 (18%), by 1.12 eV at most, and only a higher one for 25. It found one for 1 of the 2 that had none.", "In 14 random cases with no spin in the narrower cells, VASP's r²SCAN+rVV10 gave the saddles' heights over their two ends within 0.008 eV of this program's on average (1.0% of their mean size), and 0.04 eV at worst."], "outcome": "The top is a saddle that was converged on DFT's forces, with a negative curvature along its mode. DFT relaxations from its two sides gave the structures before and after it. Those could stop at 0.05 eV/Å, so either may be a shelf and no true minimum.", "top_above_the_reactants_eV": {"covered": {"rev-vdW-DF2": 0.19, "r²SCAN+rVV10": 0.19, "optB88-vdW": 0.27, "RPBE": 0.31, "range": "0.12 eV, 50% of their mean size (0.08 eV without RPBE)"}, "clean": {"rev-vdW-DF2": 0.24, "r²SCAN+rVV10": 0.13, "optB88-vdW": 0.34, "RPBE": 0.28}}, "top_above_the_free_molecule_eV": {"covered": {"rev-vdW-DF2": -0.95, "r²SCAN+rVV10": -1.44, "optB88-vdW": -1.34, "RPBE": 3.48, "range": "4.92 eV, 273% of their mean size (0.49 eV without RPBE)", "signs": "differ, but only by RPBE's"}, "clean": {"rev-vdW-DF2": -3.06, "r²SCAN+rVV10": -3.75, "optB88-vdW": -2.89, "RPBE": 1.29}}, "rise_of_the_top_from_the_clean_face_eV": {"rev-vdW-DF2": 2.11, "r²SCAN+rVV10": 2.31, "optB88-vdW": 1.55, "RPBE": 2.18, "range": "0.76 eV, 37% of their mean size (0.76 eV without RPBE)", "signs": "agree"}, "rates": {"about": "By transition-state theory, at kT/h over the highest in free energy of the top and the two sides, with no tunnelling, diffusion or count of equivalent paths. Where two fragments meet, a constant is per site, and is to be multiplied by both coverages. The adsorbate's atoms vibrate harmonically on a rigid slab, with imaginary modes and those under 50 cm⁻¹ raised to that, which understates the entropy of what is loosely bound. They leave out the layer's own vibrations and the entropy of its arrangements. The products apart have no energy here, so no rise to them is counted.", "°C": [200, 300, 400], "forward": {"rev-vdW-DF2_zero_point_change_to_the_top_eV": -0.14, "rev-vdW-DF2_prefactor_over_the_top_at_300_°C_per_s": "6.5e+12", "log10_rate_constant_per_s": {"rev-vdW-DF2": [12.2, 12.3, 12.5], "r²SCAN+rVV10": [12.2, 12.3, 12.5], "optB88-vdW": [11.4, 11.7, 11.9], "RPBE": [11.0, 11.4, 11.6], "range": [1.2, 0.9, 0.9], "range_without_RPBE": [0.8, 0.6, 0.6]}}, "from_the_gas": {"about": "Of an ideal gas that is trapped at every collision, and then either leaves or takes this step, on 15 sites a nm². It assumes a free way to where the path begins, which may be a ready hole in the layer, so the real chance may be orders of magnitude lower.", "collisions_per_site_and_s_at_10_Pa": [4000.0, 3700.0, 3400.0], "log10_chance_per_collision_if_the_way_in_is_free": {"rev-vdW-DF2": [-0.1, -1.3, -2.7], "r²SCAN+rVV10": [0.0, 0.0, 0.0], "optB88-vdW": [0.0, 0.0, -0.2], "RPBE": [-46.5, -40.3, -35.8], "range": [46.5, 40.3, 35.8], "range_without_RPBE": [0.1, 1.3, 2.7]}}}, "in_rev-vdW-DF2": {"apart": {"Ru(acac)3*": "H to 1 Ru; O to 1 Ru (×3); C to 1 Ru (×3)"}, "along_the_path": {"before": {"eV_against_the_top_on_the_structures_mesh": -0.2, "parting_C25–H26_Å": 1.16, "bonded": "H to 1 Ru; O to 1 Ru (×3); C to 1 Ru (×3)"}, "top": {"eV_against_the_top_on_the_structures_mesh": 0.0, "parting_C25–H26_Å": 1.5, "bonded": "C to 1 Ru (×4); H to 1 Ru; O to 1 Ru (×3)"}, "after": {"eV_against_the_top_on_the_structures_mesh": -0.4, "parting_C25–H26_Å": 2.21, "bonded": "C to 1 Ru (×4); H to 3 Ru; O to 1 Ru (×3)"}}, "at_the_top": {"bonds_to_the_slab_Å": {"C25–Ru(s)": [2.33], "H26–Ru(s)": [1.76], "O29–Ru(s)": [2.18], "C34–Ru(s)": [2.19], "O35–Ru(s)": [2.12], "C36–Ru(s)": [2.25], "C38–Ru(s)": [2.28], "O43–Ru(s)": [2.08]}, "own_bonds_Å": {"C2–C6": 1.5, "Ru1–O7": 2.0, "C6–O7": 1.29, "C6–C8": 1.4, "C8–C10": 1.41, "C10–C11": 1.51, "Ru1–O15": 2.01, "C10–O15": 1.28, "C16–C20": 1.5, "Ru1–O21": 2.0, "C20–O21": 1.29, "C20–C22": 1.4, "C22–C24": 1.41, "C24–C25": 1.45, "Ru1–O29": 2.06, "C24–O29": 1.33, "C30–C34": 1.5, "Ru1–O35": 2.02, "C34–O35": 1.4, "C34–C36": 1.44, "C36–C38": 1.47, "C38–C39": 1.52, "Ru1–O43": 2.08, "C38–O43": 1.42}, "bader_charge_e": -1.2, "bader_charges_e": {"Ru1": 1.5, "C2": 0.02, "C6": 0.72, "O7": -1.08, "C8": -0.06, "C10": 0.73, "C11": 0.02, "O15": -1.08, "C16": 0.02, "C20": 0.73, "O21": -1.07, "C22": -0.04, "C24": 0.63, "C25": -0.16, "O29": -1.08, "C30": 0.04, "C34": 0.4, "O35": -1.01, "C36": -0.1, "C38": 0.35, "C39": 0.03, "O43": -1.0}, "work_function_eV": {"the_layer_alone": 3.79, "with_it": 3.63}, "moment_of_the_cell_μB": 0.51, "wavenumbers_cm-1": "927i 51 57 63 69 74 81 89 95 105 106 125 139 172 179 183 197 207 211 222 227 230 242 249 258 260 266 276 287 289 315 322 341 358 379 406 428 438 442 454 456 468 484 512 530 541 553 560 584 616 627 644 653 658 674 753 769 776 787 806 860 904 918 924 937 956 966 970 995 1000 1001 1008 1010 1010 1012 1014 1016 1090 1112 1171 1182 1185 1223 1260 1266 1326 1340 1345 1347 1349 1350 1366 1377 1381 1390 1406 1413 1419 1420 1421 1423 1425 1432 1445 1464 1479 1504 1507 1518 2791 2933 2940 2941 2945 2945 2947 2998 2998 2999 3010 3045 3045 3045 3046 3054 3063 3063 3092 3102", "to_the_nearest_spectators_Å": ["H31–H(l) 1.89", "H42–H(l) 1.96", "H33–H(l) 2.04"], "structure_Å": "Ru1 0.00 0.00 3.28; C2 -3.37 0.83 5.78; H3 -3.68 0.47 6.77; H4 -3.23 1.92 5.82; H5 -4.18 0.63 5.06; C6 -2.11 0.17 5.30; O7 -1.61 0.70 4.24; C8 -1.59 -0.95 5.98; H9 -2.11 -1.25 6.89; C10 -0.49 -1.73 5.59; C11 -0.08 -2.92 6.42; H12 -0.69 -3.02 7.32; H13 0.98 -2.82 6.71; H14 -0.16 -3.84 5.82; O15 0.21 -1.57 4.52; C16 1.94 2.73 5.94; H17 1.72 2.16 6.86; H18 1.78 3.80 6.13; H19 3.00 2.57 5.70; C20 1.10 2.22 4.81; O21 1.17 0.95 4.60; C22 0.30 3.10 4.07; H23 0.22 4.12 4.44; C24 -0.39 2.86 2.86; C25 -1.21 3.90 2.29; H26 -0.42 4.57 1.20; H27 -2.23 3.52 2.09; H28 -1.26 4.80 2.91; O29 -0.28 1.72 2.18; C30 -1.93 -3.20 2.77; H31 -1.67 -4.24 3.00; H32 -2.17 -2.68 3.72; H33 -2.88 -3.21 2.19; C34 -0.83 -2.45 2.07; O35 -1.16 -1.09 2.04; C36 0.53 -2.93 2.14; H37 0.63 -3.91 2.62; C38 1.76 -2.13 2.11; C39 2.78 -2.37 3.22; H40 2.56 -1.68 4.05; H41 3.81 -2.18 2.88; H42 2.74 -3.39 3.61; O43 1.48 -0.74 2.01; Ru(s) -1.58 4.01 0.00; Ru(s) -0.26 1.66 0.00; Ru(s) -0.27 -3.06 0.04; Ru(s) -1.58 -0.71 -0.01; Ru(s) 2.44 -2.94 0.09; Ru(s) 1.17 -0.65 -0.05; H(l) -1.17 -5.85 2.14; H(l) 2.52 -4.96 2.46; H(l) -4.45 -4.43 2.62"}}, "notes": ["In RPBE the reactant lies above the free molecule at this structure, so barriers and rates from that state mean little there."], "doubts": ["The barrier to getting through the layer from the gas has no estimate here, and may be what limits this step."], "run_times": ["a search for a fragment's layers with the learned potential PET-MAD (200 atoms): 6,570 s on 16 vCPUs (AMD EPYC).", "anneals by molecular dynamics, and relaxations with a learned potential, and not DFT (132 atoms): 77 s on one shared H100.", "relaxations with a learned potential, and not DFT (132 atoms): 1 s on one shared H100.", "rev-vdW-DF2 relaxation of a slab in our DFT code, 4 runs (132 atoms): 134 to 305 s each on 16 vCPUs (AMD EPYC, Intel Xeon).", "rev-vdW-DF2 single point on a slab in our DFT code, with a search for lower electronic states, 3 runs (132 atoms): 60 to 1,192 s each on 16 vCPUs (AMD EPYC).", "a search for a fragment's poses with the learned potential PET-MAD (143 atoms): 813 s on 16 vCPUs (AMD EPYC).", "a search for a step's saddles with the learned potential PET-MAD, 2 runs (143 to 175 atoms): 1,716 to 2,492 s each on 16 vCPUs (AMD EPYC).", "a search for a fragment's poses among spectators with the learned potential PET-MAD (175 atoms): 1,061 s on 16 vCPUs (Intel Xeon).", "rev-vdW-DF2 search for a saddle and its ends in our DFT code, with the learned potential PET-MAD choosing the steps (175 atoms): 5,409 s on 16 vCPUs (AMD EPYC).", "r²SCAN+rVV10 single point on a slab in our DFT code, with a search for lower electronic states (132 atoms): 427 s on 16 vCPUs (AMD EPYC).", "optB88-vdW single point on a slab in our DFT code, with a search for lower electronic states (132 atoms): 161 s on 16 vCPUs (AMD EPYC).", "RPBE single point on a slab in our DFT code, with a search for lower electronic states (132 atoms): 101 s on 16 vCPUs (AMD EPYC).", "rev-vdW-DF2 single point on a slab in our DFT code, with a search for lower electronic states (175 atoms): 612 s on 32 vCPUs (AMD EPYC).", "r²SCAN+rVV10 single point on a slab in our DFT code, with a search for lower electronic states (175 atoms): 1,062 s on 32 vCPUs (AMD EPYC).", "optB88-vdW single point on a slab in our DFT code, with a search for lower electronic states (175 atoms): 538 s on 32 vCPUs (AMD EPYC).", "RPBE single point on a slab in our DFT code, with a search for lower electronic states (175 atoms): 429 s on 32 vCPUs (AMD EPYC).", "rev-vdW-DF2 force constants of an adsorbate by finite differences in our DFT code, 8 runs (175 atoms): 2,504 to 6,839 s each on 16 vCPUs (AMD EPYC, Intel Xeon)."]}